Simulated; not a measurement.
{"formula": "CaYCuTeSe2", "space_group": "Cmcm", "property": "point defect", "of": {"defect": "Zr on Y's site"}, "method": {"name": "HSE06 supercell at one k-point, with the atoms held where r²SCAN+rVV10 left them after a search in PBEsol, and corrected for its size", "program": "VASP 6.6.1, with our DFT code for the band gap and the permittivities, and pydefect 0.10.1 for the correction"}, "notes": ["Charges from +1 to −1 were calculated, in a supercell of 60 atoms whose images lie 11.1 Å apart. There, at one mean-value k-point, away from Γ, VASP relaxed eleven defect structures with PBEsol, and then, with r²SCAN+rVV10, the best at each charge that the defect held. A relaxation stops, often at its first step in the second functional, once it is predicted to gain under 4 meV more in the first or 8 meV in the second, and that gain is counted. One that runs out of steps may have up to 50 meV left. The size correction (after Kumagai and Oba) uses a static permittivity of 13.1 to 17.3 by axis.", "Where Zr has a partly filled d or f shell, its levels are less sure, since its structures and spins come from semilocal functionals, and a hybrid too can misplace such a shell.", "Only the nearest neighbours are listed, so longer bonds may be left out.", "The remaining notes are on the crystal's structure and ground state.", "r²SCAN+rVV10 puts Cu's and Ag's filled d levels too high, so such a compound's gap is typically 0.6 to 1.1 eV too narrow, and can close."], "values": {"host_band_gap_eV": 1.47, "stable_charges": [1, 0], "further_charges_may_be_stable": true, "transition_levels": [{"charges": "+1/0", "above_valence_band_eV": 1.02, "below_conduction_band_eV": 0.45}]}, "structure": {"cell": {"a": 4.034, "b": 13.549, "c": 11.07}, "sites": [["Ca", "4c", 0, 0.2187, 0.25], ["Y", "4a", 0, 0, 0], ["Cu", "4c", 0, 0.5242, 0.25], ["Te", "4c", 0, 0.9013, 0.25], ["Se", "8f", 0, 0.3648, 0.5766]], "relaxed_in": "r²SCAN+rVV10", "starting_structure": "a calculated one from the Open Quantum Materials Database"}, "ground_state": {"method": "r²SCAN+rVV10", "program": "our DFT code", "energy_above_hull_meV_per_atom": 41, "magnetic_order": "none"}, "notes_on_the_results": {"notes": ["VASP then ran HSE06 on four of the defect's structures and on the perfect cell, with the atoms held. Those are the states that were stable in r²SCAN or might become so, with any other spin that lay lowest in PBEsol but that neither of the two could hold, and the hybrid hasn't tested any other charge. The valence-band top is the perfect cell's highest level, moved by r²SCAN's step from its k-point to the true top, and the gap of 1.5 eV is HSE06's by our DFT code. These values leave out spin–orbit coupling, which narrows the ground state's gap by 0.07 eV.", "As the Fermi level rises through the gap, the defect's charge goes from +1 to 0. (+1/0) lies 1.02 eV above the valence-band top and 0.45 eV below the conduction-band bottom. No negative state was found to be stable in the gap (but no starting structure put a second electron into the first one's distortion).", "Counting from the valence-band top, the study from r²SCAN+rVV10's energies, in the same gap, has (+1/0) at 0.96 eV. That study's energy at a charge of 0 isn't plain r²SCAN's, whose self-interaction tends to spread a carrier. The trapped electron's energy is taken from its orbital, as calculated in the same structure without that carrier.", "At a charge of +1, it has 4 Se at 2.73 Å, 2 Te at 2.99 Å and 4 Cu at 3.39 Å, where Y had 4 Se at 2.85 Å, 2 Te at 3.07 Å and 4 Cu at 3.44 Å. At a charge of 0, with one unpaired electron and 83% of the atoms' spin on one Zr, it has 4 Se at 2.78 Å, 2 Te at 2.99 Å and 4 Cu at 3.41 Å, where Y had 4 Se at 2.85 Å, 2 Te at 3.07 Å and 4 Cu at 3.44 Å.", "With self-interaction taken out, the study in r²SCAN traps an electron 0.51 eV from the conduction-band bottom, at a charge of 0. Methods can differ by half an eV or more on such a carrier, even on one structure."], "on_the_method": {"known_error": "Twenty donors' levels were 0.13 eV from measured ones on average, but the eight deeper than 0.1 eV were 0.3 off and the worst 1.2."}}, "run_times": {"this_property": ["Our DFT code, r²SCAN single point, 2 runs (12 atoms): 12 s (40 k-points) and 36 s (144 k-points) on 4 vCPUs (AMD EPYC).", "Our DFT code, r²SCAN single point with band energies, 2 runs (12 atoms, 40 k-points): 16 s (bands at 4 k-points) and 27 s (bands at 52 k-points) on 4 vCPUs (AMD EPYC).", "Our DFT code, HSE06 single point with band energies (12 atoms, 81 k-points, bands at 1 k-point): 2.6 min on 16 vCPUs (AMD EPYC).", "Our DFT code, r²SCAN single point with band energies (12 atoms, 96 k-points, bands at 4 k-points): 21 s on 4 vCPUs (Intel Xeon).", "Our DFT code, r²SCAN DFPT Γ-point phonons, permittivity and Born charges with their ground state (12 atoms, 96 k-points, further k-points of its own for the field's response): 2.7 min on 16 vCPUs (Intel Xeon).", "pydefect, finite-size charge corrections, 18 runs: 2 to 3 s each on 4 vCPUs, summing to 40 s.", "Its runs, timed or not, include those on the perfect crystal, and the semilocal search for the defect's structures."]}}